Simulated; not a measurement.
{"formula": "SrFePu2N4", "space_group": "Cmcm", "property": "orbital make-up of the electronic states", "method": {"name": "r²SCAN, with Löwdin's projections of the states", "program": "our DFT code", "known_error": "In our tests on 61 crystals, our DFT code and VASP agreed within 0.05 eV on a centre and 1 point on a share nine times in ten, but another choice of orbitals often changes a share by 10 to 60% of itself, and typically moves a centre by 0.1 eV, or by 0.3 for an early metal's d and 0.7 for a metal's p."}, "notes": ["Our DFT code projects the states on free atoms' orbitals, made orthogonal by Löwdin's method, and our own script averages over energy, so counts and shares are approximate.", "A shell's centre is the mean energy of the middle 80% of its filled states, over all its element's atoms, and its marks are the means around their 10% and 90% points. Its count includes its share of the bonds, so a formally empty shell has one too.", "What a shell has below the lowest energy that is counted, as in the 2s bands of N, O and F, is left out, so its count can be short.", "Energies are from the Fermi level, and states are counted down to −12 eV. A shell may have gaps between its marks, so its centre is a mean and needn't be a level. Weight in a distant band can pull a mark far out, and the centre too.", "In reality the 5f states of Pu are much changed by spin–orbit coupling and by correlation, which are left out, so their figures are only a rough guide.", "Densities of states are of both spins, and are converged to about 5%, except beside narrow peaks and in dips. Those at the Fermi level are averaged over about 0.1 eV, so beside a steep edge they take in its tail.", "The rest of the states lies in shells that aren't named, such as most elements' outer s, or in no orbital, as between the atoms. Most metals' empty p shells aren't projected on, so their neighbours' counts and shares take in part of that weight.", "The empty d shell of Sr is projected on for the shares, and not for the counts.", "The d shells of Sr and Pu are wide enough to take in part of the neighbours' states, so their weight in the filled states and at the Fermi level can be too high.", "The remaining notes are on the crystal's structure and ground state.", "A partly filled 5f shell has several states in r²SCAN, and a calculation can end in one that is up to 0.1 eV per atom above the lowest, with another gap and another ranking of the magnetic orders. In our tests, r²SCAN's volumes for metals with moments on plutonium ran from 6% too small to 10% too large.", "The ground state's moments on plutonium are the spins alone, without the orbital moments that spin–orbit coupling brings. The real moments on plutonium, and their order, may be quite different, and in many such metals they vanish.", "DFT can miss strong correlation in the 5f bands of plutonium, so the real states at the Fermi level may be quite different.", "r²SCAN can give a metal moments that are too large, or that the real one lacks, and can choose the wrong order."], "caution": "The crystal's structure or ground state is in some doubt; see the notes after the results.", "values": {"filled_shells": {"Fe 3d": {"electrons_per_atom": 6.2, "centre_eV": -3.56, "lower_mark_eV": -5.5, "upper_mark_eV": -0.9}, "Pu 6d": {"electrons_per_atom": 1.8, "centre_eV": -3.38, "lower_mark_eV": -5.2, "upper_mark_eV": -1.1}, "Pu 5f": {"electrons_per_atom": 5.0, "centre_eV": -1.5, "lower_mark_eV": -3.2, "upper_mark_eV": -0.6}, "N 2p": {"electrons_per_atom": 4.0, "centre_eV": -3.25, "lower_mark_eV": -5.1, "upper_mark_eV": -1.4}}, "states_at_the_fermi_level_per_eV_per_atom": 0.36, "mean_states_per_eV_per_atom_in_ranges_from_the_fermi_level": {"−1.5 to 0 eV": 0.82, "−0.3 to 0 eV": 0.45, "0 to 0.3 eV": 0.43, "0 to 1.5 eV": 0.69}, "shares_at_the_fermi_level_percent": {"Pu 5f": 66, "Fe 3d": 13, "N 2p": 9, "Pu 6d": 7, "Sr 4d": 3, "the rest": 3}, "states_at_the_fermi_level_per_eV_per_atom_of_its_element": {"Sr 4d": 0.089, "Fe 3d": 0.39, "Pu 6d": 0.097, "Pu 5f": 0.95, "N 2p": 0.062}}, "structure": {"cell": {"a": 3.524, "b": 11.688, "c": 11.572}, "sites": [["Sr", "4c", 0, 0.1015, 0.25], ["Fe", "4c", 0, 0.8359, 0.25], ["Pu", "8f", 0, 0.3694, 0.0524], ["N", "4a", 0, 0, 0], ["N", "4c", 0, 0.4219, 0.25], ["N", "8f", 0, 0.2563, 0.6111]], "relaxed_in": "r²SCAN", "starting_structure": "a calculated one from the Alexandria database"}, "ground_state": {"method": "r²SCAN", "program": "our DFT code", "energy_above_hull_meV_per_atom": 1, "magnetic_order": "antiferromagnetic"}, "notes_on_the_results": {"notes": ["Within 1.5 eV of the Fermi level the density of states, per eV and atom and averaged over about 0.1 eV, is highest (1.73) at −1.40 eV. It stays above half of that from −1.63 to −1.18 eV, which reaches beyond those 1.5 eV. Within 1.5 eV of the Fermi level it is lowest (0.16) at −0.40 eV.", "The remaining notes are on the crystal's structure and ground state.", "Without a U, r²SCAN may turn an insulating nitride with moments into a metal: in our tests HSE06 opened a gap of over 0.3 eV in 12 of 40 such metals."]}, "run_times": {"this_property": ["Our DFT code, r²SCAN single point with density of states, 2 runs (32 atoms, 90 k-points, 684-point k-mesh for the density of states, spin-polarised): 9.1 to 11 min each on 16 vCPUs (Intel Xeon).", "Of these, the runs added for the analysis of the shells (methods run: r²SCAN) used 3.0 vCPU-hours.", "Of these, the runs added for the analysis of the Fermi level (methods run: r²SCAN) used 2.4 vCPU-hours.", "A calculation may also rest on runs that weren't added for it."]}}